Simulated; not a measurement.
{"film": "amorphous InGaZnO₄ (cooled at 3 K/ps)", "defect": "an oxygen vacancy", "method": "Plane-wave PAW DFT in VASP 6.6.1, with the potentials In_d, Ga_d_GW, Zn, O and H, at 450 eV, in a periodic amorphous cell of about 72 metal atoms, made self-consistent at the one k-point (¼, ¼, ¼). Each run begins with a rough one in PBEsol, which in a charged cell gives a BRMIX warning, as it starts from neutral atoms. Every run is a single point at a structure that r²SCAN relaxed in our DFT code, in a cell that a learned potential had quenched. A defect's structure is a minimum from a search about one site. It needn't be the lowest there, nor its charge the stable one. The cell has one defect for about 100 O, and a uniform background cancels any charge. Its O are matched to the perfect film's by the least movement, which also names any vacant site, and a distance from the defect is from the nearest of that site and its H. r²SCAN and LAK are meta-GGAs, and HSE06 is a screened hybrid. A shift is a core electron's binding energy, as XPS sees it, less its element's mean in the perfect cell. An initial-state shift has no hole, and is that of the depth of r²SCAN's 1s level, for the metals too. A shift with the hole comes from the cost in total energy of taking an electron from one atom's O 1s, In 3d, Ga 2p or Zn 2p shell and out of the cell, while the valence electrons relax, without spin, and the atoms and the other core electrons are held. That cost less the 1s level's depth is set against its mean over eight O, or two atoms of that metal, drawn at random from the perfect cell, and the difference is added to the initial-state shift. A defect's cell is aligned with the perfect one on the levels of the half of the atoms that lie furthest from the defect. The atoms described are any hydroxyl's O, the nearest metal to any H on metal and, where electrons are trapped, the nearby metal or pair of metals whose spheres gain most s electrons in r²SCAN. Beside an H, those must also match the metals that hold the electrons in our DFT code. If that leaves no O or no metal, the most changed one is added, which is that within 4 Å whose 1s level the defect moves most, up or down. In, Ga and Zn count as bonded to O within 2.65, 2.35 and 2.5 Å, and to H within 2.45, 2.2 and 2.25, and H to O within 1.3.", "film's_making": "The film is modelled by 8 cubic, periodic and stoichiometric cells of 168 atoms, with no surface and no hydrogen of their own. A learned potential cooled each from a melt, at 3 K/ps from 1,900 to 700 K, at no pressure. r²SCAN relaxed the cells to zero pressure, though a cube keeps a shear stress of about 1 GPa, and aged them: it put a vacancy (neutral, and +2) or a proton at each O, or a hydride beside each metal atom, relaxed, undid that and relaxed again, and kept any form that was over 0.04 eV lower with no O–O or metal–metal bond. A wider search can still find lower ones. A sputtered or ALD film isn't made so, and its structure may differ.", "known_errors": "An initial-state shift can have the wrong sign beside a defect: in our first 450 or so defects, r²SCAN's hole added 0.4 to 1.0 eV at a hydroxyl, and took 0.3 to 1.0 eV from a metal with trapped electrons, 0.2 ± 0.1 from a hydride's metal and 0.1 ± 0.2 from an O beside a vacancy. Beside a charged defect that was alone, with no free carriers, the shifts would be roughly 0.2 eV higher for each positive charge and lower for each negative one, which can be 100% of them, and that isn't added. The few drawn atoms leave the zero of the shifts with a hole unsure by about 0.04 eV, or 8% of a shift of 0.5 eV. In five defects' cells, a cutoff of 600 eV or four k-points moved r²SCAN's shifts by at most 0.01 eV, or 2% of their mean size. Between gases, such shifts were within about 5% of those of PySCF with all electrons, though each metal had only two or three gases. No larger cell was tried, and no second code has repeated a film.", "lab_check": "Against hydroxyls' measured O 1s shifts in eight crystalline hydroxides and oxyhydroxides, r²SCAN's were 14% (0.16 eV) off on average, mostly too small, which passes our bar of 25%. LAK's and HSE06's were 12% off. In amorphous InGaZnO₄, ZnGa₂O₄ and ZnAl₂O₄, seven separations of O 1s from a metal's line, less the same in that metal's own oxide, were 92% (0.23 eV) off in r²SCAN, which misses that bar, though the sources themselves scatter by 0.1 to 0.3 eV. The shifts of metal–metal bonds in GaSe and InSe had the right sign and were 33% too small, but are too few for a test. No shift at a vacancy or a hydride was checked.", "series": "XPS shifts: oxygen vacancies in amorphous InGaZnO₄ (cooled at 3 K/ps)", "cell": {"name": "cell 5, site 91", "atoms_with_no_defect": "In24 Ga24 Zn24 O96", "side_Å": 12.88, "film's_density_g/cm³": 5.88}, "charge": "+2", "metals_about_the_vacant_site_in_the_perfect_film": "InGaZn", "atoms_within_4_Å_of_the_defect_or_described_below,_by_their_numbers_in_this_cell,_xyz_in_Å": "the vacant site: 0.00 0.00 0.00; Zn 49: 0.59 1.11 1.92; O 145: -0.46 2.43 1.06; Zn 57: 0.87 -1.91 1.90; O 159: -1.01 -2.62 0.74; O 166: -2.40 -0.09 1.66; O 123: 0.12 -0.36 2.96; Ga 42: 2.12 -1.59 -1.47; Ga 33: -2.52 -1.58 0.60; O 147: 0.47 -2.13 -2.21; O 105: 2.36 0.15 -2.07; O 82: 1.70 -2.69 0.04; In 12: -0.49 3.05 -0.94; O 141: -2.36 1.98 -0.99; O 125: -2.93 -1.36 -1.17; Zn 53: -2.95 1.57 0.86; Zn 59: -2.73 0.27 -2.13; O 138: 2.31 2.61 -0.81; O 139: 2.49 1.59 2.18; Ga 37: -0.30 -1.25 -3.60; O 84: 3.84 -0.41 -0.04; O 104: -0.03 2.61 -2.86; In 11: -0.09 -3.78 -0.99; O 144: -1.50 0.12 -3.61; Ga 43: 3.63 1.23 -0.94", "atoms": [{"line": "O 1s of atom 139", "is": "the most changed O within 4 Å", "neighbours_(and_how_many_O_each_metal_has)": "Ga at 1.92 Å (5 O), Zn at 1.97 Å (3 O), In at 2.30 Å (5 O), In at 2.37 Å (6 O)", "from_the_defect_Å": 3.67, "in_the_perfect_film": "Ga at 1.85 Å (5 O), Zn at 1.92 Å (4 O), In at 2.22 Å (6 O)", "moved_from_there_Å": 0.25, "initial-state_shift_in_r²SCAN_eV": 0.78, "of_which_the_change_from_the_perfect_film_eV": 0.75, "shift_with_the_hole_eV": {"r²SCAN": 0.53, "LAK": 0.56, "HSE06": 0.55}}, {"line": "Zn 2p of atom 49", "is": "the most changed metal within 4 Å", "neighbours": "O at 1.87, 1.89 and 1.97 Å; nearest metal Ga at 2.95 Å", "from_the_defect_Å": 2.3, "in_the_perfect_film": "O at 1.92, 1.93, 2.02 and 2.06 Å; nearest metal Zn at 2.85 Å", "moved_from_there_Å": 0.27, "initial-state_shift_in_r²SCAN_eV": 1.29, "of_which_the_change_from_the_perfect_film_eV": 1.01, "shift_with_the_hole_eV": {"r²SCAN": 1.18, "LAK": 1.2, "HSE06": 1.26}}], "other_atoms_within_4_Å": {"columns": "the atom (and its neighbours), its distance from the defect in Å, its initial-state shift in r²SCAN, and the change in that from the perfect film, in eV", "rows": ["O 145 (InGaZn, was InGaZn2) 2.69 0.86 0.56", "Zn 57 (5 O) 2.83 0.21 0.03", "O 159 (InGa2Zn) 2.90 0.44 0.15", "O 166 (InGaZn, was In2GaZn) 2.92 0.04 -0.34", "O 123 (InZn3) 2.98 0.48 0.25", "Ga 42 (4 O) 3.03 0.26 -0.01", "Ga 33 (4 O) 3.03 -0.24 -0.44", "O 147 (InGa2) 3.10 0.41 0.16", "O 105 (Ga2Zn) 3.15 -0.44 -0.04", "O 82 (In2GaZn) 3.18 0.11 0.18", "In 12 (4 O, was 5 O) 3.23 1.00 0.57", "O 141 (InZn3) 3.24 0.24 0.44", "O 125 (GaZn2, was InGaZn2) 3.43 -0.15 -0.48", "Zn 53 (4 O, was 5 O) 3.45 -0.25 -0.16", "Zn 59 (4 O) 3.47 0.17 0.01", "O 138 (InGaZn, was In2GaZn) 3.58 0.01 -0.37", "Ga 37 (4 O) 3.82 -0.08 -0.05", "O 84 (InGa2) 3.86 0.38 0.12", "O 104 (InGaZn) 3.87 0.11 -0.16", "In 11 (6 O) 3.91 0.36 0.28", "O 144 (GaZn2) 3.91 -0.02 -0.03", "Ga 43 (5 O) 3.95 0.05 -0.03"]}, "initial-state_shifts_in_r²SCAN_of_the_cell's_95_O": {"mean_change_from_the_perfect_film_of_the_14_within_4_Å_eV": 0.08, "greatest_eV": {"here": 0.86, "at_the_same_sites_in_the_perfect_film": 0.79}, "number_over_+0.8_eV": {"here": 2, "at_the_same_sites_in_the_perfect_film": 0}}, "rough_addition_to_the_shifts_beside_the_defect_if_it_were_alone,_with_no_background_or_free_carriers,_as_a_point_charge_in_the_film's_calculated_static_permittivity_eV": 0.41, "mean_seconds_for_one_hole_on_16_vCPUs,_with_the_last_two_starting_from_r²SCAN's_orbitals": {"the start in PBEsol": 268, "r²SCAN": 410, "LAK": 506, "HSE06": 2873}, "run_times": ["r²SCAN ground state, with core levels and field gradients, in VASP, 2 runs (167 to 168 atoms): 688 to 863 s each on 16 vCPUs (AMD EPYC).", "single points with a core hole in r²SCAN, then LAK, then HSE06, in VASP, 2 runs (167 atoms): 3,847 to 4,273 s each on 16 vCPUs (AMD EPYC, Intel Xeon).", "LAK ground state, with core levels and field gradients, in VASP (167 atoms): 890 s on 16 vCPUs (Intel Xeon).", "HSE06 ground state, with core levels and field gradients, in VASP (167 atoms): 3,267 s on 16 vCPUs (AMD EPYC)."]}